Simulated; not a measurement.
{"formula": "CaBi2F8", "space_group": "I4/mmm", "property": "Bader charges", "method": {"name": "r²SCAN, with Bader's analysis of the density", "program": "our DFT code", "known_error": "In our tests on over 100 crystals, our DFT code's and VASP's mean charges of an element differed by 0.01 e in the median, and by about 0.3 e at most, in perchlorates, where our DFT code's match a calculation with all the electrons."}, "notes": ["A Bader charge is not an oxidation state: in a salt it's usually smaller, and in an alloy it also counts how the atoms share the space.", "Our own script averages the atoms' charges, and gives any maximum of the density on a bond between two like atoms of a non-metal or metalloid to those atoms.", "The values leave out spin–orbit coupling.", "The remaining notes are on the crystal's structure and ground state.", "Without spin–orbit coupling, the gap in r²SCAN of a compound of Pb, Bi or Po can be far wider than the real one, as it is in PbTe and Bi₂Te₃.", "With spin–orbit coupling a gap in r²SCAN is usually too narrow, so it needn't be nearer the real one than the gap without."], "structure": {"cell": {"a": 5.586, "c": 11.094}, "sites": [["Ca", "2a", 0, 0, 0], ["Bi", "4d", 0, 0.5, 0.25], ["F", "16m", 0.2358, 0.2358, 0.1317]], "relaxed_in": "r²SCAN", "starting_structure": "a calculated one, made by putting other elements into a structure from the Materials Project or the Crystallography Open Database and relaxing it with the learned potential PET-OMat"}, "values": {"mean_charges_e": {"Ca": 1.71, "Bi": 2.29, "F": -0.79}, "mean_basin_volumes_Å3": {"Ca": 11.6, "Bi": 16.6, "F": 15.3}}, "ground_state": {"method": "r²SCAN", "program": "our DFT code", "energy_above_hull_meV_per_atom": 72, "magnetic_order": "none"}, "notes_on_the_results": {"notes": ["The basins leave out 3% of the cell, where the density is under 0.001 electrons per bohr³."]}, "run_times": {"this_property": ["Our DFT code, r²SCAN single point with Bader charges (11 atoms, 245 k-points): 10 s on 4 vCPUs (AMD EPYC)."]}}